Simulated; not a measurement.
{"material": "amorphous Hf₃₇Zr₃₃Sr₃₀ oxynitride with 41% N", "family": "amorphous high-κ oxides", "design": {"base": "Hf", "second": "Sr", "second_percent": 30, "third": "Zr", "third_percent": 33, "fourth": null, "fourth_percent": 0, "nitrogen": 41}, "nominal_atomic_percent": {"Hf": 15.35, "N": 23.99, "O": 34.53, "Sr": 12.44, "Zr": 13.69}, "method": "One cell of this glass, which learned potentials quenched from the melt and DFT then relaxed. One cell's values scatter about the glass's. Springs kept the hot anions from pairing. So fast a quench leaves more disorder than a real glass has, and the composition may really crystallise or unmix. VASP then calculated the cells in r²SCAN+rVV10 at one k-point, without spin. A cell counts as relaxed if no force is over 0.15 eV/Å. A learned potential proposes how the ions follow a strain or a field, and directions in which it slides are pinned. That can leave one cell's modulus a fifth too high. The moduli are Voigt's averages, an upper bound. Neighbours are counted within 1.32 times the cation's usual distance to its three nearest anions, and their means are over the cations. The mean bond length averages each kind of bond's median. The formation energy is from the elements' crystals and molecules, whose runs had their own cutoff and k-meshes, with no correction. The electrons' responses are plain r²SCAN's. The spectrum is of independent electrons on a finer mesh, with the empty bands raised by HSE06's shift. Tauc's line is fitted where α is 30,000 to 200,000 per cm, and no gap is given where it ends well below the cells' lowest transitions. The index is at 633 nm, from ε∞ in a finite field, with that spectrum's dispersion.", "check_against_measurements": {"summary": "Against measurements on dense films and bulk glasses of oxides and oxynitrides, this method's mean error, and its root-mean-square error in a change, were: density 1% low and 5% (45 cases); Young's modulus 18% low and 21% (29 cases); index 1% high and 3% (34 cases); dielectric constant κ 3% low and 37% (76 cases); Tauc gap 13% low and 23% (31 cases, and 1 with no value). Over amorphous materials of all sorts, they were 1% high and 2% for 50 bond lengths, and 1% high and 13% for 53 coordination numbers. No formation energy or thermal conductivity was compared.", "properties": {"density": {"bar": "met", "least_change_taken_as_resolved": "12%"}, "Young's modulus": {"bar": "missed, with an error in a change of 21% (23% among films), against a bar of 11% and 64% for predicting no change", "least_change_taken_as_resolved": "26%"}, "refractive index": {"bar": "missed, with an error in a change of 4.1% among films, against a bar of 3.5% and 19% for predicting no change", "least_change_taken_as_resolved": "7%"}, "dielectric constant κ": {"bar": "missed, with an error in a change of 37% (45% among films), against a bar of 15% and 90% for predicting no change", "least_change_taken_as_resolved": "57%"}, "Tauc gap": {"bar": "missed, with an error in a change of 23%, against a bar of 9% and 39% for predicting no change", "least_change_taken_as_resolved": "26%"}, "mean bond length": {"bar": "missed, with an error in a change of 2.7% among films, against a bar of 2% and 22% for predicting no change", "least_change_taken_as_resolved": "4%"}, "mean coordination number": {"bar": "missed, with an error in a change of 13% (15% among films), against a bar of 10% and 69% for predicting no change", "least_change_taken_as_resolved": "17%"}}}, "known_limit": "In the comparison with measurements, five of nine films with much La or Zr had a calculated κ of 1.6 to 1.8 times the measured one, though two of LaLuO₃ had a third too little. So a rise in κ that comes from adding either may not be real.", "atoms_in_the_cell": {"Hf": 16, "N": 24, "O": 34, "Sr": 12, "Zr": 13}, "density_g_per_cm3": 6.554, "youngs_modulus_gpa": 100.63, "mean_coordination": 5.561, "mean_bond_length_angstrom": 2.273, "formation_energy_ev_per_atom": -2.696, "bulk_modulus_gpa": 85.373, "shear_modulus_gpa": 38.599, "failures": [], "structure_from_the_learned_potential": {"cubic_cell_side_angstrom": 11.482, "positions_angstrom": {"Hf": [[9.835, 0.422, 7.512], [6.538, 3.941, 6.938], [2.8, 9.454, 6.758], [6.181, 5.056, 11.249], [9.837, 8.546, 9.018], [1.368, 3.184, 8.186], [0.54, 6.269, 8.462], [8.159, 2.059, 0.117], [2.643, 4.479, 11.283], [3.35, 4.332, 5.549], [9.487, 3.194, 8.462], [4.202, 1.466, 6.871], [9.613, 5.557, 11.293], [1.763, 9.727, 3.355], [6.954, 0.985, 8.021], [7.788, 10.767, 10.181]], "N": [[2.317, 4.849, 7.28], [3.605, 6.041, 4.449], [8.5, 1.954, 6.976], [8.333, 10.636, 8.171], [11.269, 1.832, 7.999], [5.86, 0.124, 9.643], [3.505, 0.294, 11.156], [9.268, 6.694, 1.518], [1.176, 9.271, 5.295], [7.72, 6.523, 10.765], [3.018, 0.071, 5.76], [2.937, 1.896, 8.495], [0.738, 8.357, 2.333], [4.4, 9.085, 5.56], [5.832, 0.272, 6.364], [4.509, 3.72, 11.091], [6.45, 9.099, 10.488], [9.356, 9.416, 10.784], [6.823, 7.326, 4.638], [8.517, 1.49, 9.685], [10.793, 6.877, 9.965], [1.949, 2.978, 1.161], [5.649, 2.547, 8.226], [2.264, 7.608, 7.607]], "O": [[0.619, 0.821, 0.064], [3.703, 9.925, 2.927], [1.8, 3.427, 4.73], [2.588, 5.901, 1.134], [10.793, 6.1, 4.168], [5.615, 5.252, 1.625], [9.418, 8.557, 4.796], [6.059, 1.856, 0.374], [8.235, 7.764, 8.054], [8.021, 4.624, 8.082], [1.167, 3.584, 10.093], [3.215, 10.196, 8.569], [11.039, 10.032, 8.063], [6.699, 2.817, 2.794], [7.542, 4.176, 5.27], [7.864, 4.106, 0.378], [5.106, 6.148, 9.861], [10.926, 7.5, 7.158], [6.647, 10.702, 3.873], [6.557, 8.568, 1.882], [10.999, 4.625, 7.853], [1.11, 0.029, 2.776], [4.127, 1.301, 2.485], [2.205, 5.986, 9.823], [9.11, 9.229, 2.297], [4.771, 2.907, 5.583], [5.037, 5.319, 6.82], [9.854, 1.997, 1.21], [10.347, 11.303, 5.663], [5.251, 7.689, 7.702], [11.168, 4.72, 0.931], [9.949, 3.682, 10.385], [3.605, 8.801, 11.476], [7.96, 0.05, 0.632]], "Sr": [[1.456, 7.718, 11.478], [1.187, 4.808, 2.801], [7.643, 5.06, 3.006], [10.338, 11.036, 1.236], [4.313, 7.393, 2.017], [6.817, 9.421, 6.755], [0.912, 1.217, 5.024], [1.36, 0.101, 9.361], [9.045, 6.136, 6.178], [7.534, 1.589, 4.65], [1.307, 6.695, 5.427], [5.677, 11.032, 1.437]], "Zr": [[2.353, 0.982, 1.26], [5.092, 2.927, 1.768], [4.603, 10.867, 4.659], [6.608, 7.475, 9.32], [8.121, 8.229, 0.543], [4.617, 1.821, 10.022], [11.424, 2.833, 0.181], [10.824, 9.346, 6.049], [7.538, 8.929, 3.593], [10.401, 7.63, 2.942], [3.626, 6.261, 8.296], [5.043, 7.062, 5.539], [4.387, 10.083, 10.184]]}}, "structure_relaxed_by_dft": {"cubic_cell_side_angstrom": 11.481, "positions_angstrom": {"Hf": [[9.849, 0.437, 7.456], [6.541, 3.906, 6.917], [2.768, 9.42, 6.766], [6.176, 5.058, 11.261], [9.826, 8.624, 8.982], [1.349, 3.185, 8.178], [0.526, 6.278, 8.468], [8.145, 2.069, 0.185], [2.634, 4.47, 11.29], [3.371, 4.345, 5.579], [9.47, 3.184, 8.485], [4.173, 1.428, 6.842], [9.63, 5.586, 11.257], [1.8, 9.698, 3.362], [6.93, 0.97, 8.02], [7.83, 10.81, 10.201]], "N": [[2.31, 4.87, 7.294], [3.582, 6.051, 4.473], [8.472, 1.969, 6.98], [8.395, 10.612, 8.183], [11.232, 1.846, 8.042], [5.852, 0.112, 9.633], [3.494, 0.297, 11.134], [9.286, 6.702, 1.505], [1.178, 9.236, 5.288], [7.711, 6.535, 10.791], [3.012, 0.066, 5.697], [2.915, 1.897, 8.467], [0.769, 8.311, 2.371], [4.367, 9.049, 5.569], [5.827, 0.249, 6.353], [4.503, 3.697, 11.129], [6.485, 9.129, 10.507], [9.386, 9.444, 10.791], [6.846, 7.321, 4.674], [8.477, 1.509, 9.732], [10.778, 6.928, 9.958], [1.923, 2.99, 1.181], [5.63, 2.529, 8.214], [2.221, 7.606, 7.617]], "O": [[0.61, 0.834, 0.062], [3.731, 9.884, 2.897], [1.797, 3.462, 4.773], [2.608, 5.898, 1.135], [10.737, 6.067, 4.175], [5.637, 5.223, 1.656], [9.43, 8.551, 4.787], [6.049, 1.829, 0.331], [8.224, 7.773, 8.063], [7.999, 4.618, 8.075], [1.171, 3.585, 10.085], [3.186, 10.234, 8.542], [11.08, 10.081, 8.028], [6.802, 2.746, 2.705], [7.535, 4.154, 5.238], [7.856, 4.115, 0.366], [5.091, 6.157, 9.895], [10.911, 7.525, 7.167], [6.664, 10.696, 3.884], [6.561, 8.56, 1.89], [10.981, 4.63, 7.857], [1.129, 11.47, 2.755], [4.127, 1.307, 2.463], [2.19, 5.992, 9.834], [9.123, 9.228, 2.299], [4.781, 2.898, 5.592], [5.042, 5.317, 6.836], [9.871, 2.027, 1.274], [10.363, 11.33, 5.608], [5.219, 7.714, 7.73], [11.203, 4.775, 0.893], [9.939, 3.69, 10.402], [3.595, 8.791, 11.444], [7.972, 0.055, 0.671]], "Sr": [[1.429, 7.706, 0.008], [1.201, 4.832, 2.797], [7.718, 5.017, 2.972], [10.348, 11.054, 1.274], [4.327, 7.382, 2.002], [6.828, 9.411, 6.76], [0.919, 1.239, 4.93], [1.331, 0.102, 9.373], [9.028, 6.13, 6.197], [7.524, 1.576, 4.638], [1.256, 6.643, 5.436], [5.667, 11.001, 1.425]], "Zr": [[2.351, 0.985, 1.247], [5.132, 2.912, 1.755], [4.618, 10.818, 4.659], [6.605, 7.484, 9.343], [8.127, 8.255, 0.548], [4.611, 1.837, 9.996], [11.409, 2.852, 0.19], [10.827, 9.35, 6.032], [7.551, 8.923, 3.599], [10.403, 7.621, 2.949], [3.624, 6.278, 8.325], [5.051, 7.057, 5.549], [4.376, 10.083, 10.155]]}}, "run_times": ["melt and quench on the learned potential PET-MAD-S 1.6 (with VASP's single points, to correct its pressure), 6 runs (99 to 101 atoms): 7,509 to 7,868 s each on 4 vCPUs (AMD EPYC).", "r²SCAN+rVV10 relaxation in VASP, 6 runs (99 to 101 atoms): 361 to 1,408 s each on 16 vCPUs (AMD EPYC, Intel Xeon).", "r²SCAN response to a field in VASP, 4 runs (99 to 101 atoms): 1,350 to 3,814 s each on 16 vCPUs (AMD EPYC, Intel Xeon).", "r²SCAN+rVV10 force constants in VASP, 4 runs (99 to 101 atoms): 621 to 1,172 s each on 16 vCPUs (AMD EPYC).", "r²SCAN+rVV10 elastic constants in VASP, 6 runs (99 to 101 atoms): 990 to 2,969 s each on 16 vCPUs (AMD EPYC).", "HSE06 levels in VASP, 4 runs (99 to 101 atoms): 316 to 431 s each on 16 vCPUs (AMD EPYC).", "r²SCAN optical spectrum in VASP, 4 runs (99 to 101 atoms): 669 to 1,038 s each on 16 vCPUs (AMD EPYC, Intel Xeon)."]}